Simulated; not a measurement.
{"fragment": "CH3CCH", "formula": "C3H4", "face": "Mo₃Si(110)", "about": "Part of a network of reactions for the thermal atomic layer deposition of Mo3Si on itself. The slab was cut from the crystal at rev-vdW-DF2's lattice (a = 4.891 Å), and is 6.7 Å thick, with its lowest 44% of atoms held and Si outermost. In rev-vdW-DF2 it had the lowest surface energy of 15 endings of 5 low-index faces that aren't polar, each in its smallest cell, at chemical potentials midway between those of the film's equilibria with its two neighbouring solids. In rev-vdW-DF2's tests of this slab with Cl, CO and an adatom, a finer k-mesh than the energies' moved an energy of adsorption by up to 0.008 eV (0.5%), a wider cell (where the site was the same) by 0.005 eV (0.3%), and more held layers by 0.05 eV (3.1%), where the percentages are of those energies' mean size.", "method": "Plane-wave PAW DFT. rev-vdW-DF2 made the structures and vibrations, from starts that learned potentials proposed, and r²SCAN+rVV10, optB88-vdW and RPBE are single points on those structures. optB88-vdW is close kin to rev-vdW-DF2, so their agreement shows little, and RPBE has no dispersion, so it binds large fragments too weakly. A star marks what is adsorbed. Each fragment is alone in its cell on a clean face, where a film that grows is crowded and rough. Energies are electronic, with no zero-point energy unless they say so. The slab is Mo48Si24, with its lowest 32 atoms held, in a cell of 1.35 nm² by 22.5 Å, with a dipole correction. Its k-mesh is 2×2 shifted for structures and 3×3 shifted for energies, which are extrapolated from a Gaussian smearing of 0.2 eV. Each energy had a search for lower electronic states. rev-vdW-DF2's also tested for a magnet, and the other methods have spin only where it found one. Free molecules and solids were relaxed in rev-vdW-DF2 too, in cells and meshes of their own, and each method has one cutoff for them and the slab. Atoms count as bonded within 1.22 times the sum of their covalent radii plus 0.1 Å, and hollows of different stacking aren't told apart. Wavenumbers are with the slab held still, so by the reduced mass the stretch of a bond to one of its atoms is too low, by up to about half where that atom is much the lighter.", "search": "The learned potential PET-MAD relaxed 112 starts, which were made by docking it at random sites. It then tried 64 changes to the lowest. Another learned potential relaxed 144 more starts. DFT relaxed 5 of the proposed structures.", "known_errors": ["Against 9 binding energies of H, O and small molecules on Ru, Rh and Ir, derived from measurements, the mean absolute error was 0.33 eV (29% of the mean size) in rev-vdW-DF2, 0.49 (43%) in r²SCAN+rVV10, 0.33 (29%) in optB88-vdW and 0.29 (25%) in RPBE. In rev-vdW-DF2, all of them were too strong. RPBE's error is mostly that of NH₃ and two alkanes, which it binds too weakly or not at all. In rev-vdW-DF2, 7 differences between them of over 0.2 eV (0.61 on average) were 25% off, and 100% had the right sign. So rev-vdW-DF2 missed our pass mark (0.2 eV and 25%, with differences under 50% off and 85% right in sign). Trends between faces are barely tested. No measured case had a halogen, a precursor or a large ligand, or was on Mo or a compound.", "A random 75 early fragments were searched again, about three times as hard and from another seed. In rev-vdW-DF2 that found a state over 0.1 eV lower (3% of a mean formation energy) in 6 of them, by at most 0.8 eV. The larger ones among them had had about 50 to 65 starts on PET-MAD, where later ones have 112."], "adsorption_energy_eV": {"reaction": "CH3CCH(g) → CH3CCH*", "rev-vdW-DF2": -2.22, "r²SCAN+rVV10": -2.3, "optB88-vdW": -2.14, "RPBE": -1.38, "range": "0.92 eV, 46% of their mean size (0.16 eV without RPBE)", "signs": "agree"}, "formation_energy_eV": {"reaction": "3 CH4(g) → CH3CCH* + 4 H2(g)", "rev-vdW-DF2": 2.62, "r²SCAN+rVV10": 3.01, "optB88-vdW": 2.63, "RPBE": 3.59, "range": "0.97 eV, 33% of their mean size (0.39 eV without RPBE)", "signs": "agree"}, "desorption": {"about": "Whole, by detailed balance with an ideal gas, assuming that every collision sticks with no barrier, on 15 sites a nm². It may react sooner. The adsorbate's atoms vibrate harmonically on a rigid slab, with imaginary modes and those under 50 cm⁻¹ raised to that, which understates the entropy of what is loosely bound.", "°C": [200, 300, 400], "rev-vdW-DF2_zero_point_change_on_adsorbing_eV": 0.05, "free_energy_of_adsorption_at_10_Pa_eV": {"rev-vdW-DF2": [-0.9, -0.63, -0.37], "r²SCAN+rVV10": [-0.98, -0.72, -0.45], "optB88-vdW": [-0.82, -0.55, -0.28], "RPBE": [-0.06, 0.21, 0.47]}, "log10_rate_constant_per_s": {"rev-vdW-DF2": [-5.5, -1.5, 1.3], "r²SCAN+rVV10": [-6.4, -2.2, 0.7], "optB88-vdW": [-4.6, -0.8, 1.9], "RPBE": [3.4, 5.9, 7.6], "range": [9.8, 8.1, 6.9], "range_without_RPBE": [1.8, 1.4, 1.2]}}, "in_rev-vdW-DF2": {"bonded": "C to 2 Mo; C to 1 Mo and 1 Si", "bonds_to_the_slab_Å": {"C1–Mo(s)": [2.15, 2.49], "C3–Si(s)": [1.88], "C3–Mo(s)": [2.28]}, "own_bonds_Å": {"C1–H2": 1.11, "C1–C3": 1.42, "C3–C4": 1.51, "C4–H5": 1.1, "C4–H6": 1.1, "C4–H7": 1.1}, "bader_charge_e": -1.24, "bader_charges_e": {"C1": -0.5, "H2": 0.03, "C3": -0.84, "C4": 0.03, "H5": 0.01, "H6": 0.01, "H7": 0.01}, "work_function_eV": {"clean": 4.7, "with_it": 4.47}, "d_band_centre_of_the_bonded_atoms_when_clean_eV": -0.28, "largest_move_of_a_slab_atom_Å": 0.2, "wavenumbers_cm-1": "124 157 169 234 276 354 428 580 804 909 990 1017 1161 1266 1346 1418 1428 2901 2913 2970 2990", "poses_and_their_eV_above_it_on_the_structures_mesh": [["C to 2 Mo; C to 1 Mo and 1 Si", 0.0], ["C to 1 Mo and 1 Si; C to 1 Mo", 0.02], ["C to 2 Mo and 1 Si (×2)", 0.11], ["C to 2 Mo and 1 Si (×2)", 0.32]], "structure_Å": "C1 0.00 0.00 1.23; H2 -0.64 -0.25 2.10; C3 0.77 1.19 1.36; C4 0.81 2.06 2.59; H5 1.16 3.08 2.34; H6 -0.19 2.15 3.04; H7 1.49 1.64 3.34; Mo(s) 0.32 -1.20 -0.53; Mo(s) -0.45 1.75 -0.48; Si(s) 2.09 1.06 0.03"}, "run_times": ["a search for a fragment's poses with the learned potential PET-MAD (79 atoms): 569 s on 16 vCPUs (Intel Xeon).", "relaxations with a learned potential, and not DFT (79 atoms): 14 s on one shared H100.", "rev-vdW-DF2 relaxation of a slab, 6 runs (72 to 79 atoms): 31 to 137 s each on 16 vCPUs (AMD EPYC).", "rev-vdW-DF2 single point on a slab, with a search for lower electronic states, 4 runs (72 to 79 atoms): 19 to 642 s each on 16 vCPUs (AMD EPYC, Intel Xeon).", "r²SCAN+rVV10 single point on a slab, with a search for lower electronic states, 2 runs (72 to 79 atoms): 95 to 279 s each on 16 vCPUs (AMD EPYC).", "optB88-vdW single point on a slab, with a search for lower electronic states, 2 runs (72 to 79 atoms): 30 to 434 s each on 16 vCPUs (AMD EPYC, Intel Xeon).", "RPBE single point on a slab, with a search for lower electronic states, 2 runs (72 to 79 atoms): 39 to 46 s each on 16 vCPUs (AMD EPYC).", "rev-vdW-DF2 force constants of an adsorbate by finite differences in the DFT code, 2 runs (79 atoms): 666 to 719 s each on 16 vCPUs (Intel Xeon)."]}